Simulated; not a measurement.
{"formula": "CaAlGe2", "space_group": "P-3m1", "property": "orbital make-up of the electronic states", "method": {"name": "r²SCAN, with Löwdin's projections of the states", "program": "our DFT code", "known_error": "In our tests on 61 crystals, our DFT code and VASP agreed within 0.05 eV on a centre and 1 point on a share nine times in ten, but another choice of orbitals often changes a share by 10 to 60% of itself, and typically moves a centre by 0.1 eV, or by 0.3 for an early metal's d and 0.7 for a metal's p."}, "notes": ["Our DFT code projects the states on free atoms' orbitals, made orthogonal by Löwdin's method, and our own script averages over energy, so counts and shares are approximate.", "A shell's centre is the mean energy of the middle 80% of its filled states, over all its element's atoms, and its marks are the means around their 10% and 90% points. Its count includes its share of the bonds, so a formally empty shell has one too.", "Energies are from the Fermi level, and states are counted down to −17 eV. A shell may have gaps between its marks, so its centre is a mean and needn't be a level. Weight in a distant band can pull a mark far out, and the centre too.", "Densities of states are of both spins, and are converged to about 5%, except beside narrow peaks and in dips. Those at the Fermi level are averaged over about 0.1 eV, so beside a steep edge they take in its tail.", "The rest of the states lies in shells that aren't named, such as most elements' outer s, or in no orbital, as between the atoms. Most metals' empty p shells aren't projected on, so their neighbours' counts and shares take in part of that weight.", "The empty d shell of Ca is projected on for the shares, and not for the counts.", "The d shell of Ca is wide enough to take in part of the neighbours' states, so its weight at the Fermi level can be too high."], "values": {"filled_shells": {"Al 3p": {"electrons_per_atom": 1.9, "centre_eV": -5.09, "lower_mark_eV": -10.2, "upper_mark_eV": -1.9}, "Ge 4s": {"electrons_per_atom": 1.4, "centre_eV": -9.09, "lower_mark_eV": -11.5, "upper_mark_eV": -4.4}, "Ge 4p": {"electrons_per_atom": 3.3, "centre_eV": -3.27, "lower_mark_eV": -6.9, "upper_mark_eV": -1.4}}, "states_at_the_fermi_level_per_eV_per_atom": 0.074, "mean_states_per_eV_per_atom_in_ranges_from_the_fermi_level": {"−1.5 to 0 eV": 0.17, "−0.3 to 0 eV": 0.042, "0 to 0.3 eV": 0.1, "0 to 1.5 eV": 0.37}, "shares_at_the_fermi_level_percent": {"Ge 4p": 33, "Ca 3d": 28, "Ge 4s": 11, "Al 3p": 9, "the rest": 19}, "states_at_the_fermi_level_per_eV_per_atom_of_its_element": {"Ca 3d": 0.082, "Al 3p": 0.027, "Ge 4s": 0.016, "Ge 4p": 0.049}}, "structure": {"cell": {"a": 4.122, "c": 11.983}, "sites": [["Ca", "2c", 0, 0, 0.2012], ["Al", "2d", "1/3", "2/3", 0.424], ["Ge", "2d", "1/3", "2/3", 0.0423], ["Ge", "2d", "1/3", "2/3", 0.643]], "relaxed_in": "r²SCAN", "starting_structure": "a calculated one, made by putting other elements into a structure from the Materials Project or the Crystallography Open Database and relaxing it with the learned potential PET-OMat"}, "ground_state": {"method": "r²SCAN", "program": "our DFT code", "energy_above_hull_meV_per_atom": 14, "magnetic_order": "none"}, "notes_on_the_results": {"notes": ["Within 1.5 eV of the Fermi level the density of states, per eV and atom and averaged over about 0.1 eV, is highest (0.76) at the upper end of that range. Within 1.5 eV of the Fermi level it is lowest (0.038) at −0.20 eV."]}, "run_times": {"this_property": ["Our DFT code, r²SCAN single point with density of states, 2 runs (8 atoms, 300 k-points, 1,944-point k-mesh for the density of states): 13 to 14 s each on 16 vCPUs (AMD EPYC).", "Of these, the runs added for the analysis of the shells (methods run: r²SCAN) used 3.5 vCPU-minutes.", "Of these, the runs added for the analysis of the Fermi level (methods run: r²SCAN) used 3.7 vCPU-minutes.", "A calculation may also rest on runs that weren't added for it."]}}